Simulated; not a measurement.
{"subject": "Si with Pb on 1.56% of the Si sites (7.7×10²⁰ cm⁻³)", "series": ["Dopants on 1.56% of the Si sites of Si (7.7×10²⁰ cm⁻³)", "Pb in Si"], "host": {"name": "Si", "space_group": "Fd-3m", "conventional_vectors_ang": {"a": [5.444, 0.0, 0.0], "b": [0.0, 5.444, 0.0], "c": [0.0, 0.0, 5.444]}, "about": "Its lattice was relaxed beforehand in our DFT code, with r²SCAN.", "conduction_edge_at": "0.83 of the way from Γ to X", "valence_edge_at": "Γ"}, "cell": {"about": "One neutral dopant in a periodic cell with the undoped lattice, so the dopants form an ordered array, all of them substitutional, with no pairs, clusters or compensating defects. It doesn't show whether so much can be dissolved, or how much of it would be active in a real sample. In particular, one neutral dopant can't form a negative DX centre by taking another's electron.", "formula": "Si63Pb", "nearest_dopants_apart_ang": 10.9, "vectors_ang": [[10.889, 0.0, 0.0], [0.0, 10.889, 0.0], [0.0, 0.0, 10.889]]}, "structure": {"method": "r²SCAN in VASP 6.6.1 (our patched build), on a k-mesh of 3×3×3, through Γ, with our own optimiser. PBEsol first relaxed 6 starts with no symmetry in a cell of 64 atoms: the dopant on its site, with its neighbours moved out or in, with a bond broken in either of two ways, and shaken. r²SCAN then relaxed the lowest few there, each with the symmetry that it nearly had, and the best once more with no symmetry and a bond stretched. A form with less symmetry is taken only if it's lower by about 0.03 eV. In r²SCAN, a dopant whose valence differs from the replaced atom's began with a moment, and unless one is given lost it, or was lower without it. A hybrid's own relaxation, which wasn't run, might trap a carrier that this leaves free.", "site": "Si site, beside 4 Si", "point_group": "-43m", "keeps_the_site's_symmetry": true, "dopant's_move_ang": 0.0, "bonds_ang": ["Si 2.568", "Si 2.568", "Si 2.568", "Si 2.568"], "the_replaced_atom's_bonds_ang": ["Si 2.357", "Si 2.357", "Si 2.357", "Si 2.357"], "atoms_near_the_dopant_ang": ["Pb 0.000 0.000 0.000", "Si -1.483 -1.483 -1.483", "Si -1.483 1.483 1.483", "Si 1.483 -1.483 1.483", "Si 1.483 1.483 -1.483", "Si -0.002 2.754 2.754", "Si 0.002 2.754 -2.754", "Si 0.002 -2.754 2.754", "Si -0.002 -2.754 -2.754", "Si 2.754 -0.002 2.754", "Si 2.754 0.002 -2.754", "Si 2.754 2.754 -0.002", "Si 2.754 -2.754 0.002", "Si -2.754 0.002 2.754", "Si -2.754 -0.002 -2.754", "Si -2.754 2.754 0.002", "Si -2.754 -2.754 -0.002"]}, "lattice_strain": {"method": "r²SCAN in VASP 6.6.1 (our patched build): the doped cell's stress, less the undoped cell's and corrected for the plane waves' cutoff and the forces left on its atoms, over the host's stiffness. This is the strain that would free the cell, to first order, averaged over the dopant's orientations. It includes the free carriers' own effect. The bands below are at the undoped lattice, and the gap's further change is the undoped host's under this strain, in r²SCAN.", "known_error": "Against measured lattices, for 17 dopants in Si, Ge, diamond, GaAs, GaSb and two oxides, the median error in the strain over the dopants' density was 0.25 Å³, or 9%, with every sign right, which passed our check. In those oxides, Nb's in SrTiO₃ was 1% too large, and Sn's in In₂O₃ 37% too small. It has no layered host.", "mean_linear_strain_percent": 0.382, "linear_strain_over_the_dopants'_density_ang3": 4.93, "gap's_further_change_eV": 0.019}, "bands": {"method": "Each method is a self-consistent run in VASP 6.6.1 (our patched build) on the structure above, with a Gaussian smearing of 0.08 eV and no spin–orbit coupling. Our own script unfolds its orbitals by projecting them on the host's Bloch states. A doped cell's band edge is where most of the weight of the host's edge state has gone, so the dopant's own states may lie in the gap beyond it. Where the dopant splits degenerate states, an edge or valley is the mean of those that fold onto one k-point of the cell. Changes are from the same cell with no dopant, and an edge's own shift is against the mean potential at the cores of the host's atoms beyond the dopant's neighbours. A share on an atom is that of the weight within all the atoms' spheres. Carriers count as free where over half of their orbital (or 35%, if that gives a whole number of them) lies on the host's few states nearest the edge, or nearly all on its nearest dozen, and the edge itself holds some. Two filled orbitals that share one such state evenly count as one. The plane waves reach 330 eV, with the PAW files Pb_d_GW and Si_GW. HSE06 takes Pb_d for the dopant. The array folds host states near the conduction edge onto each other, and the dopant's self-consistent potential mixes them. The scattering potential is the root-mean-square matrix element between those that first become nearly level, about 0.04 eV from the edge and 0.58 Å⁻¹ apart, times the cell's volume. Where a second band is nearly level at the same wavevector, the mean includes the element with it too, which may be zero by symmetry. In the Born approximation the rate of scattering between them goes as its square. It isn't a mobility, and says nothing of scattering between other states. It's left out where the dopant mixes them strongly with further levels.", "known_error": "For 11 isovalent dopants in tetrahedral hosts and In₂O₃, HSE06's change of gap, with the lattice free, always had the measured sign, and a median error of 0.02 eV, or 18% (15 to 34% in the meta-GGAs). It missed our check on the differences between one host's dopants. In our tests on F in ZnO and Al in Si, a cutoff of 620 eV with finer grids moved the meta-GGAs' change of gap, Fermi level and mass by at most 1%. For Al in 54 atoms of Si, a finer k-mesh moved HSE06's by 3%, 1% and under 1%. The array's shape matters. For 147 dopants in two shapes of cell, scaled to one concentration, r²SCAN's change of gap differed by a median of 0.012 eV (28% of it), and for one in ten by over 0.04 eV, or more than its own size.", "HSE06, a screened hybrid": {"k_mesh": "2×2×2, shifted off Γ", "spin": "It was run without spin.", "outcome": "It gives no free carriers.", "undoped_gap_eV": 1.142, "gap_change_eV": -0.078, "conduction_edge": {"shift_eV": -0.008, "weight_kept_percent": 97, "on_the_dopant_percent": 2.3}, "valence_edge": {"shift_eV": 0.07, "weight_kept_percent": 94, "on_the_dopant_percent": 5.5}, "gap_between_the_cell's_filled_and_empty_bands_at_the_k_points_run_eV": 1.064, "conduction_band_at_the_level_that_one_electron_for_each_dopant_would_reach": {"slope_over_the_undoped_band's": 1.0, "at_each_pair_of_k_points": [0.98, 0.98, 1.02, 1.0], "with_only_the_seven_nearest_put_down_to_the_array": 1.0, "with_the_array's_own_slowing": 0.97, "weight_kept_percent": 94, "on_the_dopant_percent": 2.4, "mostly_in_its_shell": "s", "on_the_replaced_atom_when_undoped_percent": 1.6}, "scattering_potential_for_electrons_eV_ang3": 25.0}, "r²SCAN, a meta-GGA": {"k_mesh": "6×6×6, shifted off Γ", "spin": "It was run without spin.", "outcome": "It gives no free carriers.", "undoped_gap_eV": 0.779, "gap_change_eV": -0.072, "conduction_edge": {"shift_eV": -0.007, "weight_kept_percent": 96, "on_the_dopant_percent": 2.5}, "valence_edge": {"shift_eV": 0.065, "weight_kept_percent": 94, "on_the_dopant_percent": 5.3}, "gap_between_the_cell's_filled_and_empty_bands_at_the_k_points_run_eV": 0.707, "conduction_band_at_the_level_that_one_electron_for_each_dopant_would_reach": {"slope_over_the_undoped_band's": 1.0, "at_each_pair_of_k_points": [0.98, 0.98, 1.02, 1.0], "with_only_the_seven_nearest_put_down_to_the_array": 1.0, "with_the_array's_own_slowing": 0.97, "weight_kept_percent": 94, "on_the_dopant_percent": 2.6, "mostly_in_its_shell": "s", "on_the_replaced_atom_when_undoped_percent": 1.6}, "scattering_potential_for_electrons_eV_ang3": 27.0}, "TASK, a meta-GGA made for band gaps": {"k_mesh": "6×6×6, shifted off Γ", "spin": "It was run without spin.", "outcome": "It gives no free carriers.", "undoped_gap_eV": 1.024, "gap_change_eV": -0.082, "conduction_edge": {"shift_eV": -0.014, "weight_kept_percent": 93, "on_the_dopant_percent": 2.9}, "valence_edge": {"shift_eV": 0.068, "weight_kept_percent": 95, "on_the_dopant_percent": 5.2}, "gap_between_the_cell's_filled_and_empty_bands_at_the_k_points_run_eV": 0.942, "conduction_band_at_the_level_that_one_electron_for_each_dopant_would_reach": {"slope_over_the_undoped_band's": 1.0, "at_each_pair_of_k_points": [0.99, 0.99, 1.02, 1.0], "with_only_the_seven_nearest_put_down_to_the_array": 1.0, "with_the_array's_own_slowing": 0.96, "weight_kept_percent": 91, "on_the_dopant_percent": 3.0, "mostly_in_its_shell": "s", "on_the_replaced_atom_when_undoped_percent": 1.6}, "scattering_potential_for_electrons_eV_ang3": 37.0}, "LAK, a meta-GGA made for gaps and bonding": {"k_mesh": "6×6×6, shifted off Γ", "spin": "It was run without spin.", "outcome": "It gives no free carriers.", "undoped_gap_eV": 1.137, "gap_change_eV": -0.089, "conduction_edge": {"shift_eV": -0.009, "weight_kept_percent": 95, "on_the_dopant_percent": 2.6}, "valence_edge": {"shift_eV": 0.081, "weight_kept_percent": 93, "on_the_dopant_percent": 6.0}, "gap_between_the_cell's_filled_and_empty_bands_at_the_k_points_run_eV": 1.048, "conduction_band_at_the_level_that_one_electron_for_each_dopant_would_reach": {"slope_over_the_undoped_band's": 1.0, "at_each_pair_of_k_points": [0.98, 0.98, 1.02, 1.0], "with_only_the_seven_nearest_put_down_to_the_array": 1.0, "with_the_array's_own_slowing": 0.97, "weight_kept_percent": 93, "on_the_dopant_percent": 2.7, "mostly_in_its_shell": "s", "on_the_replaced_atom_when_undoped_percent": 1.6}, "scattering_potential_for_electrons_eV_ang3": 30.0}, "agreement": "The methods agree on the number of free carriers. At the undoped lattice the gap narrows in HSE06, r²SCAN, TASK and LAK."}, "run_times": ["PBEsol relaxation of a doped cell in VASP, 6 runs (64 atoms): 231 to 424 s each on 8 vCPUs (AMD EPYC).", "r²SCAN relaxation of a doped cell in VASP (64 atoms): 259 s on 16 vCPUs (AMD EPYC).", "r²SCAN relaxation of a doped cell in VASP (64 atoms): 596 s on 32 vCPUs (AMD EPYC).", "r²SCAN stress of the doped cell in VASP (64 atoms): 411 s on 16 vCPUs (AMD EPYC).", "r²SCAN stress of the undoped cell in VASP (64 atoms): 514 s on 16 vCPUs (AMD EPYC).", "r²SCAN bands of the doped cell in VASP (64 atoms): 673 s on 16 vCPUs (AMD EPYC).", "r²SCAN bands of the undoped cell in VASP (64 atoms): 481 s on 16 vCPUs (AMD EPYC).", "TASK bands of the doped cell in VASP (64 atoms): 405 s on 16 vCPUs (AMD EPYC).", "TASK bands of the undoped cell in VASP (64 atoms): 589 s on 16 vCPUs (AMD EPYC).", "LAK bands of the doped cell in VASP (64 atoms): 541 s on 16 vCPUs (Intel Xeon).", "LAK bands of the undoped cell in VASP (64 atoms): 493 s on 16 vCPUs (AMD EPYC).", "HSE06 bands of the doped cell in VASP (64 atoms): 1,327 s on 32 vCPUs (Intel Xeon).", "HSE06 bands of the undoped cell in VASP (64 atoms): 1,150 s on 32 vCPUs (AMD EPYC)."]}